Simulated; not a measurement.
{"formula": "TlPdGaF6", "space_group": "P312", "property": "band gap", "method": {"name": "HSE06, without phonons or spin–orbit coupling", "program": "dft", "known_error": "In our one test on a magnet of a 4d or 5d metal HSE06's gap was about 2 eV wider than the measured one, and in 44 magnetic insulators of 3d metals it missed by 0.7 eV on average."}, "notes": ["Whether the gap is direct is judged in the zone of the magnetic cell, which is twice as large as the crystal's primitive cell and folds its bands.", "Excitations within a partly filled d shell can absorb light far below this gap.", "Spin–orbit coupling, which is left out, may change this gap.", "The remaining notes are on the crystal's structure and ground state.", "r²SCAN can choose the wrong magnetic order, or give one to a crystal that really has none."], "values": {"band_gap_eV": 3.77, "gap_type": "indirect, but nearly direct", "least_direct_gap_eV": 3.8, "band_gap_with_spin_orbit_eV": null}, "structure": {"cell": {"a": 5.483, "c": 5.925}, "sites": [["Tl", "1a", 0, 0, 0], ["Pd", "1d", "1/3", "2/3", 0.5], ["Ga", "1f", "2/3", "1/3", 0.5], ["F", "6l", 0.3895, 0.0382, 0.6814]], "relaxed_in": "r²SCAN", "starting_structure": "a calculated one from the Alexandria database"}, "ground_state": {"method": "r²SCAN", "program": "dft", "energy_above_hull_meV_per_atom": 35, "band_gap_eV": 2.32, "band_gap_with_spin_orbit_eV": 2.25, "magnetic_order": "antiferromagnetic"}, "notes_on_the_results": {"notes": ["HSE06 with spin–orbit coupling isn't set up here for magnets. The change that the coupling makes in r²SCAN would leave a gap of 3.70 eV, but what it does to this partly filled shell there needn't hold in HSE06."]}, "run_times": {"this_property": ["HSE06 single point with band energies (18 atoms, 30 k-points, bands at 7 k-points, spin-polarised): 3.0 min on 16 vCPUs (Intel Xeon)."]}}